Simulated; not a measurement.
{"formula": "Mg2HgCdSe4", "space_group": "I-42m", "property": "dielectric response", "method": {"name": "r²SCAN perturbation theory for the field, and r²SCAN+rVV10 finite displacements for the vibrations, at 0 K", "program": "our DFT code", "known_error": "In our tests against measurements, in r²SCAN, electronic permittivities of main-group and closed-shell compounds were typically 4% too high (65 crystals), and static ones under 20 were 4% off (85, mostly measured at room temperature)."}, "notes": ["The indices and the reflectance, at normal incidence, hold well below the gap and above the vibrations, and the polarisability is by Clausius and Mossotti's relation. A single permittivity is a mean over directions, and the single index and the reflectance follow from the mean electronic permittivity. The principal indices are listed lowest first, and the birefringence is their spread.", "Tensors have x along a and y in the plane of a and b, and a Born tensor is that of the atom at its site's listed position, with a row for each direction of the field.", "The listed frequencies are harmonic, at Γ and transverse, with each degenerate set given once. Stability away from Γ wasn't calculated.", "The static permittivity is for a cell that keeps its shape, so it leaves out any part from a piezoelectric strain.", "The values leave out spin–orbit coupling.", "The remaining notes are on the crystal's structure and ground state.", "The gap in r²SCAN+rVV10 is typically 20 to 30% too narrow, by our tests.", "With spin–orbit coupling a gap in r²SCAN+rVV10 is usually too narrow, so it needn't be nearer the real one than the gap without."], "structure": {"cell": {"a": 6.047, "c": 11.946}, "sites": [["Mg", "4d", 0, 0.5, 0.25], ["Hg", "2a", 0, 0, 0], ["Cd", "2b", 0, 0, 0.5], ["Se", "8i", 0.2481, 0.2481, 0.3686]], "relaxed_in": "r²SCAN+rVV10", "starting_structure": "a calculated one from the Alexandria database"}, "values": {"static_permittivity": 10.1, "electronic_permittivity": 5.85, "ionic_permittivity": 4.24, "refractive_index": 2.42, "principal_refractive_indices": [2.392, 2.431, 2.431], "birefringence": 0.04, "reflectance_below_the_gap": 0.172, "electronic_polarisability_Å3_per_formula_unit": 32.2, "static_permittivity_tensor": [[10.4, 0, 0], [0, 10.4, 0], [0, 0, 9.53]], "electronic_permittivity_tensor": [[5.91, 0, 0], [0, 5.91, 0], [0, 0, 5.72]], "born_charges_e": [{"site": "Mg", "mean": 1.91, "tensor": [[1.82, -0.2, 0], [0.2, 1.82, 0], [0, 0, 2.09]]}, {"site": "Hg", "mean": 2.57, "tensor": [[2.63, 0, 0], [0, 2.63, 0], [0, 0, 2.44]]}, {"site": "Cd", "mean": 2.22, "tensor": [[2.34, 0, 0], [0, 2.34, 0], [0, 0, 1.96]]}, {"site": "Se", "mean": -2.15, "tensor": [[-2.16, -0.21, -0.06], [-0.21, -2.16, -0.06], [-0.02, -0.02, -2.15]]}], "infrared_active_frequencies_cm-1": [36, 42, 67, 142, 150, 170, 192, 283, 283, 283], "permittivity_that_each_adds": [0.2, 1.06, 0.01, 0.59, 0.47, 0.74, 0.02, 0.46, 0.04, 0.66], "other_optical_frequencies_cm-1": [94, 164, 164, 173, 265], "highest_polar_longitudinal_frequency_cm-1": 317}, "ground_state": {"method": "r²SCAN+rVV10", "program": "our DFT code", "energy_above_hull_meV_per_atom": 26, "magnetic_order": "none"}, "repeats": [{"of": "the dielectric response", "report": ["VASP calculated the response to a field from finite fields, and the vibrations at Γ from displacements in r²SCAN+rVV10, for the crystal as our DFT code relaxed it.", "Electronic permittivity ε∞, with the ions held: 5.95 in the plane of a and b and 5.77 along c, with a mean of 5.89. Well below the gap and above the vibrations, the mean gives a refractive index of 2.427, and the birefringence is 0.036, with the lower index for a field along c.", "Born charges in e, as means over directions: Mg +1.91, Hg +2.57, Cd +2.21 (principal values +1.95, +2.34 and +2.34), Se −2.15 (principal values −2.38, −2.13 and −1.94).", "Static permittivity, with the ions free and the cell held: 10.4 in the plane of a and b and 9.61 along c, with a mean of 10.2. Of the 4.27 that the ions add to the mean, 1.09 comes from the vibration at 42 cm⁻¹ (kinetic energy 44% Se, 42% Hg and 14% Mg), 0.73 from that at 170 cm⁻¹ (62% Se and 35% Cd) and 0.66 from that at 283 cm⁻¹ (76% Mg and 24% Se). The lowest vibration that adds 0.1 or more is at 36 cm⁻¹ (47% Hg, 34% Cd and 19% Se), and adds 0.21. The polar vibrations' mean frequency, weighted by what each adds and taken over inverse squares, is 70 cm⁻¹.", "Optical vibrations at Γ, without the longitudinal shift, in cm⁻¹: 36*, 42* (×2), 67* (×2), 95, 142*, 150* (×2), 164, 165, 170* (×2), 173, 192*, 265, 282* (×2), 283*, 283* (×2). Those marked * are infrared-active. The lowest one's kinetic energy is 47% Hg, 34% Cd and 19% Se, and the highest one's 76% Mg and 24% Se. With the field that a long polar wave brings, the highest frequency in any direction is 317 cm⁻¹, and that vibration's kinetic energy is 84% Mg and 16% Se.", "VASP's response to a field is on a fixed k-mesh, and unlike our DFT code's has no test of its own error. We set its finite fields up to 2.5 times as strong as those from which VASP warns of tunnelling."]}], "notes_on_the_results": {"notes": ["Of the 4.24 that the ions add to the mean permittivity, 1.06 comes from the vibration at 42 cm⁻¹ (kinetic energy 44% Se, 42% Hg and 14% Mg), 0.74 from that at 170 cm⁻¹ (62% Se and 35% Cd) and 0.66 from that at 283 cm⁻¹ (76% Mg and 24% Se). The lowest vibration that adds 0.1 or more is at 36 cm⁻¹ (47% Hg, 34% Cd and 19% Se), and adds 0.20. The polar vibrations' mean frequency, weighted by what each adds and taken over inverse squares, is 71 cm⁻¹.", "The lowest optical vibration's kinetic energy is 47% Hg, 34% Cd and 19% Se, and the highest one's 76% Mg and 24% Se."]}, "run_times": {"this_property": ["Our DFT code, r²SCAN+rVV10 finite-difference Γ-point phonons with their ground state (8 atoms, 75 k-points): 30 s on 16 vCPUs (AMD EPYC).", "Our DFT code, r²SCAN DFPT permittivity and Born charges with their ground state (8 atoms, 75 k-points, 7×7×7 k-mesh for the density and further k-points of its own for the field's response): 2.1 min on 4 vCPUs (Intel Xeon 6975P-C).", "Together these used 17 vCPU-minutes."]}}